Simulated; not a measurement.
{"formula": "La5CuAg4", "space_group": "P4/mmm", "property": "Bader charges", "method": {"name": "r²SCAN, with Bader's analysis of the density", "program": "our DFT code", "known_error": "In our tests on over 100 crystals, our DFT code's and VASP's mean charges of an element differed by 0.01 e in the median, and by about 0.3 e at most, in perchlorates, where our DFT code's match a calculation with all the electrons."}, "notes": ["Sites are numbered by element in the order of the structure's list, and are given only where an element's atoms differ by 0.05 e or more.", "A Bader charge is not an oxidation state: in a salt it's usually smaller, and in an alloy it also counts how the atoms share the space.", "Our own script averages the atoms' charges, and gives any maximum of the density on a bond between two like atoms of a non-metal or metalloid to those atoms.", "Electrons between the atoms, as in an electride, count as an atom's unless the density has a maximum there."], "structure": {"cell": {"a": 3.781, "c": 18.917}, "sites": [["La", "1a", 0, 0, 0], ["La", "2g", 0, 0, 0.2037], ["La", "2g", 0, 0, 0.4092], ["Cu", "1d", 0.5, 0.5, 0.5], ["Ag", "2h", 0.5, 0.5, 0.1016], ["Ag", "2h", 0.5, 0.5, 0.3052]], "relaxed_in": "r²SCAN", "starting_structure": "a calculated one from the Alexandria database"}, "values": {"mean_charges_e": {"La": 1.29, "Cu": -1.28, "Ag": -1.3}, "charges_of_unlike_sites_e": {"La1": 1.32, "La2": 1.32, "La3": 1.25}, "mean_basin_volumes_Å3": {"La": 24.8, "Cu": 25.5, "Ag": 30.3}}, "ground_state": {"method": "r²SCAN", "program": "our DFT code", "energy_above_hull_meV_per_atom": 19, "magnetic_order": "none"}, "run_times": {"this_property": ["Our DFT code, r²SCAN single point with Bader charges (10 atoms, 507 k-points): 35 s on 4 vCPUs (AMD EPYC)."]}}